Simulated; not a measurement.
{"formula": "Ca5Ga2Al3Sn", "space_group": "P-6m2", "property": "plasma frequency and Fermi velocity", "method": {"name": "r²SCAN", "program": "The DFT code and BoltzTraP2 26.3.1", "known_error": "In our tests on 28 metals, its plasma frequencies missed the measured ones by 13% in the median and were mostly too high, most of all in the magnets Fe and FeSn, at 1.7 and 2.6 times the measured."}, "notes": ["BoltzTraP2 interpolated the bands from 165 irreducible k-points. The sums over the Fermi surface are at 300 K, without spin–orbit coupling. The plasma frequency is Drude's, unscreened. All electrons are taken to have one mean free path λ, which isn't calculated. Correlations that make electrons heavier are left out."], "structure": {"cell": {"a": 5.51, "c": 10.251}, "sites": [["Ca", "1a", 0, 0, 0], ["Ca", "2h", "1/3", "2/3", 0.3244], ["Ca", "2i", "2/3", "1/3", 0.1904], ["Ga", "2g", 0, 0, 0.2948], ["Al", "3k", 0.8299, 0.1701, 0.5], ["Sn", "1c", "1/3", "2/3", 0]], "relaxed_in": "r²SCAN", "starting_structure": "a calculated one from the Open Quantum Materials Database"}, "values": {"plasma_frequency_eV": 2.45, "rms_fermi_velocity_1e5_m_per_s": 3.91, "resistivity_times_mean_free_path_1e-16_ohm_m2": 34.9, "lowest_plasma_frequency_eV": 2.37, "highest_plasma_frequency_eV": 2.49, "resistivity_times_mean_free_path_along_best_axis_1e-16_ohm_m2": 32.6, "resistivity_times_mean_free_path_along_worst_axis_1e-16_ohm_m2": 40.7}, "ground_state": {"method": "r²SCAN", "program": "dft", "energy_above_hull_meV_per_atom": 1, "magnetic_order": "none"}, "notes_on_the_results": {"notes": ["The plasma frequency is 2.49 eV in the ab plane and 2.37 along c, with a root mean square of 2.45. On their own k-mesh, these sums have 0.37 states per eV and atom at the Fermi level.", "The resistivity times λ is 32.6 × 10⁻¹⁶ Ω m² in the ab plane and 40.7 along c, with a harmonic mean of 34.9."]}, "run_times": {"this_property": ["r²SCAN single point with band energies (11 atoms, 196 k-points, bands at 36 k-points): 18 s on 4 vCPUs (AMD EPYC).", "r²SCAN single point with band energies, 4 runs (11 atoms, 196 k-points): from 9 s (bands at 76 k-points) to 22 s (bands at 320 k-points) on 16 vCPUs (AMD EPYC), summing to 67 s.", "BoltzTraP2, band interpolation and Boltzmann transport, 3 runs (11 atoms, 4 bands): from 3 s (36 irreducible k-points) to 4 s (165 irreducible k-points) on 4 vCPUs (AMD EPYC), summing to 11 s.", "Together these used 20 vCPU-minutes."]}}